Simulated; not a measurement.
{"formula": "InNbO4", "space_group": "P2/c", "property": "a first look at the mean thermal expansion and, from orthorhombic up, each axis's", "method": {"name": "quasi-harmonic phonons in a learned potential, starting from the crystal as relaxed in r²SCAN", "program": "the learned potential PET-OMat", "settings": {"potential": "PET-OMat"}, "run_in": "PET-OMat", "by_quantity": ["bulk modulus: PET-OMat, Reuss's bound at 300 K, on a structure that the potential relaxed and DFT didn't", "Grüneisen parameter: PET-OMat, quasi-harmonic to first order, on a structure that the potential relaxed and DFT didn't, at 300 K", "heat capacity: PET-OMat, quasi-harmonic to first order, at constant pressure, on a structure that the potential relaxed and DFT didn't, at 300 K", "linear thermal expansion: PET-OMat, quasi-harmonic to first order, on a structure that the potential relaxed and DFT didn't, at 300 K; a mean over directions", "mean linear thermal expansion: PET-OMat, quasi-harmonic to first order, on a structure that the potential relaxed and DFT didn't; a mean over directions"], "in_general": "The potential, not DFT, relaxes the crystal, whose phonons are calculated with it pulled and pushed. Grüneisen's relation gives the expansion, at the volume of 0 K. A potential's phonons can change erratically with strain. Which axis expands most is often wrong. The potential gives the forces and stresses. Our own scripts relax the crystal and take its compliance and force constants by finite differences, phonopy interpolates those, and the scripts sum over the modes.", "caveats": ["This first-order formula was chosen here over the full quasi-harmonic one because it matched measured expansions better, and this crystal may have been among those compared."]}, "values": {"mean_linear_thermal_expansion_at_300_K_by_a_learned_potential_in_10⁻⁶/K": 5.0, "mean_linear_thermal_expansion_from_300_to_1000_K_by_a_learned_potential_in_10⁻⁶/K": 6.2, "mean_Grüneisen_parameter_at_300_K_by_a_learned_potential": 0.91, "thermal_pressure_coefficient_at_300_K_by_a_learned_potential_in_MPa/K": 2.31, "Reuss_bulk_modulus_at_300_K_by_a_learned_potential_in_GPa": "154.2 (and 158.6 at 0 K without vibrations)", "heat_capacity_at_constant_pressure_at_300_K_by_a_learned_potential_in_J/(K·mol_of_atoms)": 19.6, "thermal_expansion_along_a_at_300_K_by_a_learned_potential_in_10⁻⁶/K": null, "thermal_expansion_along_b_at_300_K_by_a_learned_potential_in_10⁻⁶/K": null, "thermal_expansion_along_c_at_300_K_by_a_learned_potential_in_10⁻⁶/K": null}, "structure": {"cell": {"a": 4.858, "b": 5.798, "c": 5.153, "beta": 91.02}, "sites": [["In", "2e", 0, 0.1811, 0.25], ["Nb", "2f", 0.5, 0.6782, 0.25], ["O", "4g", 0.2403, 0.1188, 0.5985], ["O", "4g", 0.2851, 0.3974, 0.0615]], "relaxed_in": "r²SCAN", "starting_structure": "a measured one from the Crystallography Open Database"}, "notes_on_the_results": {"notes": ["Thermal expansion, quasi-harmonic to first order, in the learned potential PET-OMat, which learned PBE. The potential itself relaxed the crystal, to 12.64 Å³ per atom, and every value here is for that structure, which DFT didn't relax. The phonons are on a dense mesh, with the crystal pulled and pushed a little. This tool gives the axes only where the symmetry is clearly orthorhombic or higher. It leaves out electrons, spins, defects, melting and other changes of phase, and any anharmonicity beyond the modes' shift with strain.", "At 300 K the mean linear coefficient is 5.0 × 10⁻⁶/K. The mean coefficient is 1.6 at 100 K, 3.7 at 200 K, 5.6 at 400 K, 6.0 at 500 K, 6.4 at 700 K, 6.6 at 1000 K and 6.7 at 1300 K, and averages 6.2 from 300 to 1000 K. The modes and the stiffness are kept as at 0 K, so a real crystal's coefficient usually rises further when hot.", "At 300 K the coefficient is the mean Grüneisen parameter, 0.91, times the heat capacity, 2.54 J/(K cm³), over three times the bulk modulus, 155.4 GPa by Reuss's bound, all at the volume that zero-point motion gives at 0 K. The first two multiply to the thermal pressure coefficient, by which the pressure rises at fixed volume: 2.31 MPa/K.", "The lowest third of the modes, at 146 cm⁻¹ on average and with 43% of their kinetic energy on In, have a Grüneisen parameter of 0.64, and add 1.4 × 10⁻⁶/K to the mean coefficient. For the middle third (311 cm⁻¹, 78% on O) those are 0.79 and 1.5, and for the highest (574 cm⁻¹, 93% on O) 1.53 and 2.0.", "Zero-point motion changes the static crystal's volume by +0.60%, and warming to 300 K by a further +0.23%. That takes the bulk modulus from the static crystal's 158.6 GPa to 154.2. The heat capacity at 300 K is 19.5 J/(K·mol of atoms) at constant volume, and 19.6 at constant pressure."]}, "run_times": {"this_calculation": ["The learned potential PET-OMat, relaxation (12 atoms): 10 s on 4 vCPUs (AMD EPYC).", "The learned potential PET-OMat, relaxation, and quasi-harmonic phonons in supercells (12-atom unit cell): 93 s on 4 vCPUs (AMD EPYC).", "Together these used 6.9 vCPU-minutes."]}}